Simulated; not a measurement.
{"formula": "Ba3Mg2Cu2Sb4", "space_group": "P-3m1", "property": "spin–orbit splittings at the band edges", "method": {"name": "r²SCAN with spin–orbit coupling", "program": "dft", "known_error": "In our tests on 11 semiconductors with no atom heavier than tellurium, r²SCAN's split-off energies were typically 5% under the measured ones (in Carrier and Wei, arXiv:cond-mat/0403409), while its gaps are usually too narrow, and its spin splittings have had only one test against measurement (Sakano et al., arXiv:1205.3005)."}, "notes": ["The bands, and so the gap, were made self-consistent with spin–orbit coupling, with no atom moved.", "The crystal has an inversion, which with time reversal keeps every level twofold, so no band's spins are split.", "The remaining notes are on the crystal's structure and ground state.", "With spin–orbit coupling a gap in r²SCAN+rVV10 is usually too narrow, so it needn't be nearer the real one than the gap without."], "caution": "The crystal's structure or ground state is in some doubt; see the notes after the results.", "structure": {"cell": {"a": 4.66, "c": 17.629}, "sites": [["Ba", "1a", 0, 0, 0], ["Ba", "2c", 0, 0, 0.2658], ["Mg", "2d", "1/3", "2/3", 0.4435], ["Cu", "2d", "1/3", "2/3", 0.8667], ["Sb", "2d", "1/3", "2/3", 0.1328], ["Sb", "2d", "1/3", "2/3", 0.6082]], "relaxed_in": "r²SCAN+rVV10", "starting_structure": "a calculated one, made by putting other elements into a structure from the Materials Project or the Crystallography Open Database and relaxing it with the learned potential PET-OMat"}, "values": {"r²SCAN_gap_without_the_coupling_eV": 0.4, "r²SCAN_gap_with_the_coupling_eV": 0.28, "valence_top_at": "Γ", "conduction_bottom_at": "L", "valence_spin_splitting_meV": 0, "valence_spin_splitting_coefficient_α_eV_Å": 0, "conduction_spin_splitting_meV": 0, "conduction_spin_splitting_coefficient_α_eV_Å": 0}, "ground_state": {"method": "r²SCAN+rVV10", "program": "dft", "energy_above_hull_meV_per_atom": 8, "magnetic_order": "none"}, "notes_on_the_results": {"notes": ["Without the coupling, the conduction edge at L has three levels within 232 meV. With it, the second pair of levels there lies 98 meV higher than the first, and the third 233 meV higher. The closest fit to one threefold level has a split-off energy of 23 meV. That doesn't count as a value, since unrelated levels can fit so small an energy by chance.", "Without the coupling, the valence edge isn't a threefold level that lies clear of the other bands, so it gets no split-off energy.", "The remaining notes are on the crystal's structure and ground state.", "In r²SCAN+rVV10, a gap as narrow as this crystal's is often half the real one, or less."]}, "run_times": {"this_property": ["r²SCAN single point, 2 runs (11 atoms): 7 s (36 k-points) and 17 s (144 k-points) on 4 vCPUs (AMD EPYC).", "r²SCAN single point with band energies (11 atoms, 98 k-points, bands at 73 k-points): 12 s on 16 vCPUs (AMD EPYC).", "r²SCAN single point with band energies (11 atoms, 98 k-points, bands at 30 k-points): 20 s on 4 vCPUs (AMD EPYC).", "r²SCAN+SOC single point with band energies (11 atoms, 72 k-points, with a search for the band edges over many further k-points): 17 s on 16 vCPUs (AMD EPYC).", "Together these used 11 vCPU-minutes."]}}